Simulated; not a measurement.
{"formula": "FePd2Pt", "space_group": "P4/mmm", "property": "plasma frequency and Fermi velocity", "method": {"name": "r²SCAN", "program": "The DFT code and BoltzTraP2 26.3.1", "known_error": "In our tests on 28 metals, its plasma frequencies missed the measured ones by 13% in the median and were mostly too high, most of all in the magnets Fe and FeSn, at 1.7 and 2.6 times the measured."}, "notes": ["BoltzTraP2 interpolated the bands from 315 irreducible k-points. The sums over the Fermi surface are at 300 K, without spin–orbit coupling. The plasma frequency is Drude's, unscreened. All electrons are taken to have one mean free path λ, which isn't calculated. Correlations that make electrons heavier are left out.", "These are the figures of the magnetic order that is given, and can change much with that order.", "The remaining notes are on the crystal's structure and ground state.", "r²SCAN puts the magnetic metals Cr, Fe and Co too low in energy beside many of their compounds, so one that has been made can seem unstable, most of all where that element is among its competing phases.", "r²SCAN can give a metal moments that are too large, or that the real one lacks, and can choose the wrong order."], "caution": "The crystal's structure or ground state is in some doubt; see the notes after the results.", "values": {"plasma_frequency_eV": 6.67, "rms_fermi_velocity_1e5_m_per_s": 6.09, "resistivity_times_mean_free_path_1e-16_ohm_m2": 7.61, "lowest_plasma_frequency_eV": 4.56, "highest_plasma_frequency_eV": 7.5, "resistivity_times_mean_free_path_along_best_axis_1e-16_ohm_m2": 5.84, "resistivity_times_mean_free_path_along_worst_axis_1e-16_ohm_m2": 19.3, "spin_polarisation_of_current_percent": 12}, "structure": {"cell": {"a": 2.731, "c": 7.734}, "sites": [["Fe", "1a", 0, 0, 0], ["Pd", "2h", 0.5, 0.5, 0.2328], ["Pt", "1b", 0, 0, 0.5]], "relaxed_in": "r²SCAN", "starting_structure": "a calculated one from the Alexandria database"}, "ground_state": {"method": "r²SCAN", "program": "dft", "energy_above_hull_meV_per_atom": 77, "magnetic_order": "ferromagnetic", "kind_of_order_is_decided_in_this_method": false}, "notes_on_the_results": {"notes": ["The plasma frequency is 7.50 eV in the ab plane and 4.56 along c, with a root mean square of 6.67.", "The resistivity times λ is 5.84 × 10⁻¹⁶ Ω m² in the ab plane and 19.3 along c, with a harmonic mean of 7.61.", "The mean plasma frequency is 4.99 eV for the majority spin and 4.43 eV for the minority spin, which add in squares. In these sums the two spins have 0.16 and 0.50 states per eV and atom, with root-mean-square velocities of 9.18 and 4.65 × 10⁵ m/s. With one relaxation time, the current's spin polarisation is 12%, in favour of the majority spin.", "The remaining notes are on the crystal's structure and ground state.", "The magnetic order is undecided, since the lowest states are too close to rank with confidence."]}, "run_times": {"this_property": ["r²SCAN single point with band energies (4 atoms, 3,468 k-points, bands at 126 k-points, spin-polarised): 45 s on 4 vCPUs (Intel Xeon).", "r²SCAN single point with band energies, 2 runs (4 atoms, 3,468 k-points, spin-polarised): 10 s (bands at 315 k-points) and 13 s (bands at 320 k-points) on 16 vCPUs (Intel Xeon).", "BoltzTraP2, band interpolation and Boltzmann transport, 2 runs (4 atoms, 15 bands): 20 s (126 irreducible k-points) and 25 s (315 irreducible k-points) on 4 vCPUs (AMD EPYC).", "Together these used 12 vCPU-minutes."]}}